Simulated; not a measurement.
{"formula": "GaMo4Se8", "space_group": "R3m", "property": "electric field gradients and quadrupole couplings", "method": {"name": "r²SCAN", "program": "dft", "known_error": "In our tests on 74 crystals, none a known magnet or with a U, 83 quadrupole couplings lay typically 10% from the measured ones, but small ones can be far off, and in four salts with nearly degenerate d orbitals Fe's Mössbauer splittings were mostly 1.6 to 3 times too large."}, "notes": ["The gradients are for atoms at rest. Vzz is the tensor's principal value of largest size. A coupling is the size of eQVzz/h, for the isotope's tabulated quadrupole moment Q (Stone, IAEA, INDC(NDS)-0833, 2021). A site's number counts its element's sites in the structure's order.", "The gradients are those of the magnetic state, whose order, uneven filling of the orbitals or slight distortion can give a site a gradient or an asymmetry that the structure's symmetry forbids. Where it makes a site's atoms differ, the largest is given. An NQR line leaves out the hyperfine field of that order, which would split it.", "The remaining notes are on the crystal's structure and ground state.", "r²SCAN can choose the wrong magnetic order, or give one to a crystal that really has none."], "caution": "The crystal's structure or ground state is in some doubt; see the notes after the results.", "structure": {"cell": {"a": 7.292, "c": 17.546}, "sites": [["Ga", "3a", 0, 0, 0], ["Mo", "3a", 0, 0, 0.4061], ["Mo", "9b", 0.1986, 0.8014, 0.2003], ["Se", "3a", 0, 0, 0.1377], ["Se", "3a", 0, 0, 0.6344], ["Se", "9b", 0.182, 0.818, 0.4577], ["Se", "9b", 0.1818, 0.8182, 0.957]], "relaxed_in": "r²SCAN", "starting_structure": "a measured one from the Crystallography Open Database"}, "values": {"sites": {"Ga": {"Vzz_1e21_V_per_m2": 0.6, "asymmetry": 0.0, "Vzz_axis": "along c (towards a neighbouring Se)", "isotope": "69Ga", "quadrupole_coupling_size_MHz": 2.5, "highest_NQR_line_MHz": 1.25}, "Mo1": {"Vzz_1e21_V_per_m2": 2.34, "asymmetry": 0.0, "isotope": "95Mo", "quadrupole_coupling_size_MHz": 1.25, "highest_NQR_line_MHz": 0.374}, "Mo2": {"Vzz_1e21_V_per_m2": 1.9, "asymmetry": 0.05, "isotope": "95Mo", "quadrupole_coupling_size_MHz": 1.01, "highest_NQR_line_MHz": 0.303}, "Se1": {"Vzz_1e21_V_per_m2": 11.9, "asymmetry": 0.0}, "Se2": {"Vzz_1e21_V_per_m2": -6.83, "asymmetry": 0.0}, "Se3": {"Vzz_1e21_V_per_m2": -8.37, "asymmetry": 0.08}, "Se4": {"Vzz_1e21_V_per_m2": 12.2, "asymmetry": 0.03}}}, "ground_state": {"method": "r²SCAN", "program": "dft", "energy_above_hull_meV_per_atom": 13, "magnetic_order": "ferromagnetic", "kind_of_order_is_decided_in_this_method": false}, "notes_on_the_results": {"notes": ["By Löwdin's projections, Ga's p orbital along the axis of Vzz holds 0.58 electrons, and the two across it 0.58 each on average. These counts move charge from anions to cations, so they compare only between sites with like neighbours, and to about 0.03 electron. In our tests an imbalance of under 0.2 electron followed the gradient poorly.", "The remaining notes are on the crystal's structure and ground state.", "The magnetic order is undecided, since the lowest states are too close to rank with confidence.", "The gap depends on the order: in r²SCAN and on the same k-points, another state, with opposed spins and no net moment, has a gap that is 0.09 eV wider.", "In r²SCAN, a gap as narrow as this crystal's is often half the real one, or less."]}, "run_times": {"this_property": ["r²SCAN single point with electric field gradients (13 atoms, 6×6×6 k-mesh, spin-polarised): 37 s on 16 vCPUs (AMD EPYC).", "r²SCAN single point (13 atoms, 6×6×6 k-mesh, spin-polarised): 45 s on 16 vCPUs (AMD EPYC).", "Together these used 22 vCPU-minutes."]}}